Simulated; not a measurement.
{"formula": "Sr3Ag6Sb5", "space_group": "Pmmn", "property": "Bader charges", "method": {"name": "r²SCAN+rVV10, with Bader's analysis of the density", "program": "our DFT code", "known_error": "In our tests on over 100 crystals, our DFT code's and VASP's mean charges of an element differed by 0.01 e in the median, and by about 0.3 e at most, in perchlorates, where our DFT code's match a calculation with all the electrons."}, "notes": ["Sites are numbered by element in the order of the structure's list, and are given only where an element's atoms differ by 0.05 e or more.", "A Bader charge is not an oxidation state: in a salt it's usually smaller, and in an alloy it also counts how the atoms share the space.", "Our own script averages the atoms' charges, and gives any maximum of the density on a bond between two like atoms of a non-metal or metalloid to those atoms.", "Electrons between the atoms, as in an electride, count as an atom's unless the density has a maximum there.", "The values leave out spin–orbit coupling."], "values": {"mean_charges_e": {"Sr": 1.42, "Ag": -0.22, "Sb": -0.58}, "charges_of_unlike_sites_e": {"Ag1": -0.16, "Ag2": -0.16, "Ag3": -0.19, "Ag4": -0.32, "Sb1": -0.7, "Sb2": -0.42, "Sb3": -0.68}, "mean_basin_volumes_Å3": {"Sr": 19.9, "Ag": 22.3, "Sb": 31.7}}, "structure": {"origin_choice": 2, "cell": {"a": 4.547, "b": 13.702, "c": 11.287}, "sites": [["Sr", "2a", 0.25, 0.25, 0.2438], ["Sr", "4e", 0.25, 0.5782, 0.2486], ["Ag", "2b", 0.25, 0.75, 0.0122], ["Ag", "2b", 0.25, 0.75, 0.4848], ["Ag", "4e", 0.25, 0.0924, 0.9928], ["Ag", "4e", 0.25, 0.5747, 0.6185], ["Sb", "2a", 0.25, 0.25, 0.8325], ["Sb", "4e", 0.25, 0.1185, 0.5196], ["Sb", "4e", 0.25, 0.585, 0.8595]], "relaxed_in": "r²SCAN+rVV10", "starting_structure": "a calculated one from the Alexandria database"}, "ground_state": {"method": "r²SCAN+rVV10", "program": "our DFT code", "energy_above_hull_meV_per_atom": 31, "magnetic_order": "none"}, "run_times": {"this_property": ["Our DFT code, r²SCAN+rVV10 single point with Bader charges (28 atoms, 144 k-points): 1.8 min on 16 vCPUs (Intel Xeon)."]}}